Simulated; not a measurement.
{"formula": "Ba2CeZnSe5", "space_group": "Cmc2_1", "property": "Bader charges", "method": {"name": "r²SCAN+rVV10, with Bader's analysis of the density", "program": "our DFT code", "known_error": "In our tests on over 100 crystals, our DFT code's and VASP's mean charges of an element differed by 0.01 e in the median, and by about 0.3 e at most, in perchlorates, where our DFT code's match a calculation with all the electrons."}, "notes": ["Sites are numbered by element in the order of the structure's list, and are given only where an element's atoms differ by 0.05 e or more.", "A Bader charge is not an oxidation state: in a salt it's usually smaller, and in an alloy it also counts how the atoms share the space.", "Our own script averages the atoms' charges, and gives any maximum of the density on a bond between two like atoms of a non-metal or metalloid to those atoms.", "The remaining notes are on the crystal's structure and ground state.", "r²SCAN leaves the 4f electron of trivalent Ce at the Fermi level, which can make an insulator a metal. A partly filled 4f shell has several states in r²SCAN, and a calculation can end in one that is up to 0.1 eV per atom above the lowest."], "caution": "The crystal's structure or ground state is in some doubt; see the notes after the results.", "structure": {"cell": {"a": 4.299, "b": 18.479, "c": 13.192}, "sites": [["Ba", "4a", 0, 0.1141, 0], ["Ba", "4a", 0, 0.1221, 0.363], ["Ce", "4a", 0, 0.1999, 0.6697], ["Zn", "4a", 0, 0.4441, 0.2577], ["Se", "4a", 0, 0.0452, 0.6594], ["Se", "4a", 0, 0.2964, 0.0267], ["Se", "4a", 0, 0.3093, 0.3173], ["Se", "4a", 0, 0.3498, 0.6798], ["Se", "4a", 0, 0.5016, 0.4191]], "relaxed_in": "r²SCAN+rVV10", "starting_structure": "a calculated one from the Alexandria database"}, "values": {"mean_charges_e": {"Ba": 1.45, "Ce": 1.84, "Zn": 0.75, "Se": -1.1}, "charges_of_unlike_sites_e": {"Se1": -0.93, "Se2": -1.13, "Se3": -1.11, "Se4": -1.19, "Se5": -1.14}, "mean_basin_volumes_Å3": {"Ba": 26.9, "Ce": 19.5, "Zn": 14.8, "Se": 34.8}}, "ground_state": {"method": "r²SCAN+rVV10", "program": "our DFT code", "energy_above_hull_meV_per_atom": 8, "magnetic_order": "none"}, "notes_on_the_results": {"notes": ["The remaining notes are on the crystal's structure and ground state.", "At its size, the gap in r²SCAN+rVV10 is typically 20 to 40% too narrow, by our tests, and can be under half the real one.", "Its Ce comes out tetravalent, with no moment, which is doubtful in a compound without N, O, F or Cl: in our tests Ce was trivalent in all 30 such compounds that had a gap and a measured structure, though most of their formulas ask for that. So the real crystal, if it exists, may have moments on Ce, and then a narrower gap or none, whatever the method's usual error."]}, "run_times": {"this_property": ["Our DFT code, r²SCAN+rVV10 single point with Bader charges (18 atoms, 80 k-points): 83 s on 16 vCPUs (Intel Xeon)."]}}